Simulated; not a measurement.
{"material": "amorphous SiO₂/largely crystalline HfO₂ with an oxide layer of 75% Lu and 25% Ga", "family": "dipole layers between amorphous silica and largely crystalline hafnia", "design": {"dopant": "Ga", "codopant": "Lu", "share": 75}, "added_cations_1e14_per_cm2": {"Ga": 1.81, "Lu": 5.44}, "method": "Learned potentials made this structure. NEP89 quenched the two films, and PET-MAD relaxed them, and then, with every mass set to 25 u, melted the middle of the stack at 5000 K, held it at 3200 K for 4.5 ps, cooled it to 1400 K in 9 ps and then to 100 K, and relaxed it. r²SCAN at 500 eV (PAW, Γ point, dipole correction) then relaxed it for up to 12 steps, towards 0.12 eV/Å. Atoms tagged 0 stayed where the potentials put them, and those tagged 2 moved as one body. The undoped stacks' and crystalline oxides' values were calculated beforehand in the DFT code, with the same PAW files. A threshold shift is the vacuum step of a blank, which is the same stack with a layer of HfO₂, less this stack's.", "check_against_measurements": "This method missed its check: for six elements, differences between mean shifts were 0.32 V off, where 0.25 was allowed and predicting no change gives 0.44. That supports a large change's direction, and not its size. The other quantities are unchecked. No measured shift was compared for Ga. No measured shift was compared for Lu.", "limits": "There is no silicon channel, gate metal or fixed charge, and the layer was put at the interface by hand. The potentials have no explicit long-range electrostatics. PET-MAD's energies favour large dipoles more than r²SCAN's do, so it probably exaggerates differences between layers. The slab's free faces can set its gap. The melt's height is fixed by an assumed volume for each oxide, which the added thickness mostly repeats.", "note": "This is one small glass. Its step scatters from glass to glass by 0.6 to 1.2 V, depending on the layer, so only the mean of many is a prediction. A state's shares are as the DFT code divides it among the atoms, and another division would give other shares.", "zero_of_the_shifts": "The blank only adds HfO₂ to HfO₂, which should shift nothing, yet its vacuum step lies 0.26 ± 0.05 V from that of the stack with no layer, for an unknown cause. So the zero of these shifts is unsure by about that much, and those from the blank were mostly more negative than the measured ones. This layer's mean shift is negative from the blank and positive from the stack with no layer, so the calculation doesn't show which way it moves a threshold.", "threshold_shift_of_all_cells_V": {"mean": -0.138, "standard_error": 0.07, "cells": 128, "mean_from_the_stack_with_no_layer": 0.127}, "r2SCAN": {"vacuum_step_hafnia_less_silica_eV": -1.235, "slab_gap_eV": 4.219, "highest_filled_state_shares": {"O": 0.94, "Si": 0.02, "Hf": 0.03, "Lu": 0.01, "Ga": 0.0}, "lowest_empty_state_shares": {"O": 0.49, "Si": 0.01, "Hf": 0.37, "Lu": 0.05, "Ga": 0.08}, "threshold_shift_V": -0.587, "largest_force_left_eV_per_angstrom": 0.237, "dopants": {"Ga": {"effective_coordination_number": 3.85, "oxygen_bond_angstrom": 1.863, "share_of_its_oxygens_on_Si": 0.29, "share_of_its_oxygens_on_Hf": 0.43}, "Lu": {"effective_coordination_number": 5.38, "oxygen_bond_angstrom": 2.224, "share_of_its_oxygens_on_Si": 0.32, "share_of_its_oxygens_on_Hf": 0.68}}, "Si_O_Si_bridges": 43, "oxygens_on_one_Si": 11, "O_O_bonds": 0}, "structure_from_the_learned_potentials": {"cell_angstrom": [10.5, 10.5, 29.0], "elements": "O O Si O O O O O O Si Si Si Si O O Si O Si O O O Si Si O O Si O O Si O O O O Si O Si Si O O Si O O O O O O O O Si O O O Si O O O O Si Si Si Si O Si Si O O O O O Si O O Hf O O Hf O Hf Hf O O O Hf Hf O O Hf O Hf O Hf O O O Hf O Hf O O O O O Hf O O O O O O O O O O O O O O O O Hf O O Hf Hf O O O Hf O O Hf Hf O O O Hf O O Hf Hf O Hf Hf Hf O O O Lu O Lu Ga O O Ga O Lu Lu O O O Lu O Lu O", "tags": "11001001010010001110111011101010100111100110100101100101011000010011101021212121212121112222221211111221222211121111211111121122221122221221212211111111111111111111", "positions_angstrom": [[0.566, 3.337, 12.858], [4.408, 8.523, 9.96], [0.344, 5.976, 6.279], [9.718, 9.804, 5.468], [6.083, 2.608, 13.274], [4.152, 6.838, 7.966], [7.251, 0.693, 5.352], [9.574, 4.751, 11.08], [0.529, 8.757, 7.586], [6.912, 10.145, 11.404], [0.458, 9.596, 8.958], [3.5, 6.407, 6.539], [5.556, 5.902, 11.813], [6.832, 5.11, 6.829], [0.654, 3.058, 8.011], [5.507, 4.121, 6.697], [6.868, 10.367, 9.821], [9.343, 8.635, 11.17], [7.816, 5.535, 9.208], [6.113, 8.684, 7.972], [1.954, 2.363, 10.212], [5.394, 3.741, 9.822], [8.404, 5.772, 10.703], [4.323, 5.068, 6.082], [1.941, 6.818, 12.041], [1.586, 8.304, 11.542], [10.205, 5.122, 15.441], [5.189, 3.599, 8.205], [0.642, 2.1, 9.337], [5.562, 2.706, 5.825], [7.202, 5.803, 11.8], [8.28, 10.356, 7.555], [8.411, 10.307, 17.624], [6.818, 10.139, 8.238], [4.544, 0.043, 5.436], [3.215, 1.814, 11.049], [8.424, 9.135, 16.33], [7.534, 0.98, 12.062], [9.587, 9.536, 9.848], [5.759, 1.071, 5.989], [3.595, 9.379, 7.586], [5.428, 9.983, 11.989], [6.816, 3.19, 10.546], [9.48, 6.137, 7.209], [3.145, 1.807, 12.657], [8.721, 3.647, 7.559], [3.735, 7.748, 5.577], [1.508, 8.798, 9.972], [0.486, 8.895, 5.952], [9.984, 2.318, 10.481], [9.215, 7.144, 10.644], [1.92, 6.02, 6.757], [4.563, 8.34, 8.39], [8.513, 3.063, 12.672], [1.916, 9.595, 5.507], [4.41, 2.751, 10.571], [0.292, 7.362, 5.383], [4.097, 9.517, 11.185], [7.081, 2.562, 12.012], [8.717, 0.44, 6.084], [3.476, 9.358, 5.958], [0.119, 4.393, 5.8], [10.071, 3.192, 6.794], [9.912, 3.346, 11.777], [9.642, 1.796, 6.082], [0.574, 0.648, 8.582], [3.503, 0.338, 10.464], [0.131, 8.756, 12.171], [4.726, 5.171, 13.023], [8.234, 5.179, 7.696], [7.941, 9.006, 11.872], [5.866, 0.78, 7.585], [6.63, 5.934, 22.122], [1.585, 0.342, 17.912], [4.881, 7.047, 21.83], [8.412, 4.146, 19.575], [6.629, 4.561, 23.594], [4.895, 4.29, 19.54], [1.382, 3.27, 23.222], [10.228, 3.135, 19.62], [3.132, 4.561, 23.592], [6.68, 0.419, 19.804], [8.381, 8.52, 23.217], [3.12, 1.688, 18.275], [1.384, 9.776, 21.635], [4.869, 0.262, 17.745], [3.477, 6.742, 13.4], [10.109, 0.383, 19.851], [3.13, 5.934, 22.119], [3.13, 9.811, 23.594], [10.131, 0.687, 22.118], [10.131, 4.564, 23.594], [3.131, 2.12, 23.648], [6.631, 7.37, 23.646], [4.988, 9.271, 15.954], [1.382, 4.525, 21.638], [10.083, 6.969, 18.478], [10.192, 5.646, 20.013], [3.02, 5.668, 20.023], [6.578, 3.065, 19.674], [9.752, 2.394, 15.597], [8.379, 4.525, 21.639], [8.381, 3.27, 23.221], [8.674, 5.353, 17.974], [10.131, 2.122, 23.646], [3.13, 7.37, 23.644], [4.881, 1.799, 21.831], [10.131, 7.373, 23.645], [8.364, 2.707, 18.016], [3.185, 0.476, 19.935], [4.886, 2.881, 17.842], [8.379, 9.775, 21.634], [6.853, 8.511, 16.277], [8.304, 7.817, 18.34], [6.499, 5.041, 16.263], [4.975, 0.321, 14.8], [8.38, 7.05, 21.83], [3.132, 3.132, 19.718], [6.439, 8.396, 19.702], [6.598, 1.694, 18.146], [10.168, 8.4, 19.868], [4.567, 5.582, 18.041], [1.381, 4.242, 19.418], [6.63, 0.684, 22.121], [1.36, 8.084, 17.924], [6.8, 2.316, 16.038], [10.13, 9.813, 23.587], [1.382, 8.52, 23.218], [4.88, 9.772, 21.636], [1.382, 1.802, 21.831], [8.286, 9.407, 19.564], [1.342, 9.585, 19.492], [4.882, 4.523, 21.636], [6.632, 2.12, 23.647], [6.632, 9.811, 23.592], [4.881, 8.518, 23.22], [6.628, 5.57, 19.884], [8.381, 1.801, 21.83], [3.13, 0.684, 22.122], [3.05, 6.931, 18.45], [1.38, 7.05, 21.829], [4.849, 9.5, 19.48], [10.13, 5.936, 22.122], [4.882, 3.269, 23.22], [2.237, 5.645, 14.652], [8.524, 10.07, 15.031], [1.348, 5.683, 17.833], [8.48, 4.119, 16.248], [5.158, 5.247, 10.356], [10.262, 1.616, 17.964], [4.463, 1.855, 13.914], [3.835, 3.022, 15.23], [9.663, 8.034, 16.298], [5.33, 3.661, 16.059], [1.566, 2.919, 17.715], [1.184, 3.698, 14.787], [8.102, 1.471, 14.527], [4.996, 7.38, 12.112], [4.578, 8.177, 17.754], [3.837, 8.008, 14.974], [6.498, 6.728, 17.931], [3.105, 8.413, 19.83], [0.864, 6.748, 15.756], [2.901, 9.066, 12.209]]}, "structure_after_r2SCAN": {"cell_angstrom": [10.5, 10.5, 29.0], "elements": "O O Si O O O O O O Si Si Si Si O O Si O Si O O O Si Si O O Si O O Si O O O O Si O Si Si O O Si O O O O O O O O Si O O O Si O O O O Si Si Si Si O Si Si O O O O O Si O O Hf O O Hf O Hf Hf O O O Hf Hf O O Hf O Hf O Hf O O O Hf O Hf O O O O O Hf O O O O O O O O O O O O O O O O Hf O O Hf Hf O O O Hf O O Hf Hf O O O Hf O O Hf Hf O Hf Hf Hf O O O Lu O Lu Ga O O Ga O Lu Lu O O O Lu O Lu O", "tags": "11001001010010001110111011101010100111100110100101100101011000010011101021212121212121112222221211111221222211121111211111121122221122221221212211111111111111111111", "positions_angstrom": [[0.648, 3.28, 12.751], [4.381, 8.565, 9.958], [0.344, 5.976, 6.279], [9.718, 9.804, 5.468], [6.071, 2.686, 12.984], [4.152, 6.838, 7.966], [7.251, 0.693, 5.352], [9.728, 4.715, 10.936], [0.529, 8.757, 7.586], [6.963, 10.144, 11.381], [0.458, 9.596, 8.958], [3.5, 6.407, 6.539], [5.746, 5.903, 11.83], [6.832, 5.11, 6.829], [0.654, 3.058, 8.011], [5.507, 4.121, 6.697], [6.901, 10.362, 9.804], [9.396, 8.67, 11.197], [7.916, 5.615, 9.214], [6.113, 8.684, 7.972], [1.952, 2.378, 10.12], [5.417, 3.849, 9.788], [8.563, 5.783, 10.695], [4.323, 5.068, 6.082], [1.99, 7.088, 12.203], [1.647, 8.534, 11.568], [10.197, 5.284, 14.914], [5.189, 3.599, 8.205], [0.627, 2.09, 9.306], [5.562, 2.706, 5.825], [7.388, 5.746, 11.828], [8.28, 10.356, 7.555], [8.301, 10.694, 17.09], [6.818, 10.139, 8.238], [4.544, 0.043, 5.436], [3.266, 1.943, 10.9], [8.366, 9.263, 15.977], [7.623, 1.006, 11.955], [9.58, 9.496, 9.822], [5.759, 1.071, 5.989], [3.595, 9.379, 7.586], [5.47, 10.022, 11.927], [6.817, 3.136, 10.35], [9.48, 6.137, 7.209], [3.127, 1.754, 12.476], [8.721, 3.647, 7.559], [3.735, 7.748, 5.577], [1.534, 8.858, 9.962], [0.486, 8.895, 5.952], [9.977, 2.244, 10.452], [9.406, 7.134, 10.794], [1.92, 6.02, 6.757], [4.563, 8.34, 8.39], [8.533, 3.129, 12.531], [1.916, 9.595, 5.507], [4.29, 3.112, 10.609], [0.292, 7.362, 5.383], [4.148, 9.732, 11.039], [7.144, 2.578, 11.818], [8.717, 0.44, 6.084], [3.476, 9.358, 5.958], [0.119, 4.393, 5.8], [10.071, 3.192, 6.794], [9.982, 3.324, 11.701], [9.642, 1.796, 6.082], [0.574, 0.648, 8.582], [3.794, 0.571, 10.218], [0.176, 8.958, 12.177], [4.901, 5.134, 13.014], [8.234, 5.179, 7.696], [7.959, 8.981, 11.846], [5.866, 0.78, 7.585], [6.524, 6.315, 21.576], [1.486, 0.709, 17.389], [4.775, 7.429, 21.284], [8.318, 4.552, 19.037], [6.523, 4.942, 23.048], [4.776, 4.65, 19.01], [1.276, 3.652, 22.676], [10.156, 3.522, 19.05], [3.026, 4.943, 23.046], [6.587, 0.805, 19.315], [8.275, 8.902, 22.671], [3.035, 2.042, 17.708], [1.278, 10.157, 21.089], [4.793, 0.575, 17.248], [3.629, 6.738, 13.359], [9.999, 0.744, 19.338], [3.024, 6.315, 21.573], [3.024, 10.192, 23.048], [10.025, 1.069, 21.572], [10.025, 4.945, 23.048], [3.025, 2.502, 23.102], [6.525, 7.752, 23.1], [4.96, 9.502, 15.588], [1.276, 4.906, 21.092], [10.01, 7.35, 17.883], [10.066, 6.024, 19.451], [2.91, 6.044, 19.471], [6.474, 3.46, 19.198], [9.675, 2.584, 15.322], [8.273, 4.907, 21.093], [8.275, 3.651, 22.675], [8.541, 5.765, 17.401], [10.025, 2.504, 23.1], [3.024, 7.751, 23.098], [4.775, 2.18, 21.285], [10.025, 7.755, 23.099], [8.249, 3.11, 17.545], [3.096, 0.846, 19.389], [4.802, 3.232, 17.381], [8.273, 10.156, 21.088], [6.766, 8.692, 15.744], [8.234, 8.325, 17.617], [6.4, 5.352, 15.75], [5.125, 0.51, 14.445], [8.274, 7.431, 21.284], [2.989, 3.497, 19.142], [6.435, 8.783, 19.231], [6.507, 2.079, 17.685], [10.049, 8.757, 19.293], [4.463, 5.917, 17.498], [1.274, 4.633, 18.859], [6.524, 1.066, 21.575], [1.299, 8.47, 17.43], [6.693, 2.65, 15.62], [10.024, 10.195, 23.041], [1.276, 8.902, 22.672], [4.774, 10.153, 21.09], [1.276, 2.183, 21.285], [8.214, 9.813, 19.035], [1.262, 9.94, 18.959], [4.776, 4.904, 21.09], [6.526, 2.502, 23.101], [6.526, 10.193, 23.046], [4.775, 8.899, 22.674], [6.536, 5.954, 19.339], [8.275, 2.183, 21.284], [3.024, 1.066, 21.576], [2.969, 7.312, 17.916], [1.274, 7.432, 21.283], [4.797, 9.839, 19.002], [10.024, 6.317, 21.576], [4.776, 3.651, 22.674], [2.398, 5.633, 14.539], [8.549, 10.139, 14.625], [1.218, 6.057, 17.286], [8.394, 4.435, 15.701], [5.365, 5.372, 10.318], [10.143, 1.97, 17.435], [4.464, 1.992, 13.645], [3.714, 3.078, 14.966], [9.656, 8.175, 15.791], [5.22, 3.981, 15.558], [1.489, 3.283, 17.056], [1.253, 3.755, 14.708], [8.05, 1.556, 14.322], [5.168, 7.372, 12.134], [4.586, 8.478, 17.379], [3.737, 8.157, 14.771], [6.442, 6.993, 17.374], [3.014, 8.774, 19.319], [0.812, 6.949, 15.092], [2.926, 9.412, 12.056]]}, "run_times": ["melt and quench of 2 cells with the learned potential PET-MAD, 64 runs (164 atoms): 2,304 to 6,166 s each on 4 vCPUs (AMD EPYC, Intel Xeon).", "r²SCAN relaxation, 128 runs (164 atoms): 111 to 1,505 s each on 16 vCPUs (AMD EPYC, Intel Xeon).", "HSE06 single point, 4 runs (164 atoms): 470 to 1,416 s each on 16 vCPUs (AMD EPYC, Intel Xeon)."]}